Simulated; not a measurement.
{"formula": "Ca2BrCl3", "space_group": "C2/m", "property": "refractive index and optical absorption", "method": {"name": "r²SCAN+rVV10 by independent particles, moved to HSE06's gap, without excitons, local fields, phonons or spin–orbit coupling", "program": "dft", "known_error": "In our tests on 54 crystals with direct gaps over 1.2 eV, it missed the refractive index measured below the gap by 3% on average, while Abbe numbers were about a quarter too high, and absorption near the edge was often only half the measured."}, "notes": ["Local fields would lower the index and the absorption most for light polarised perpendicular to its layers. In our tests on four layered semiconductors, that index less the one within the layers was 0.2 to 0.6 too high, so a large birefringence may be half the real one, and a small one many times too small or of the wrong sign.", "The onsets rest on HSE06's gap, which is too narrow in such halides, and leave out excitons, which lower a real edge and so take back part of that error. In our tests on five, that gap lay from 1.5 eV under the measured edge of absorption to 0.3 above it.", "Coordinates of k are in the reciprocal axes of the conventional cell.", "The remaining notes are on the crystal's structure and ground state.", "The gap of a halide in r²SCAN+rVV10 is typically 25 to 35% too narrow, by our tests."], "caution": "Some of these results are doubtful; see the notes after them.", "values": {"refractive_index_at_long_wavelengths": 1.7, "electronic_permittivity": 2.9, "refractive_index_at_589_nm": 1.73, "refractive_index_at_589_nm_by_polarisation": {"at 14° from c": 1.7, "along b": 1.74, "at 45° from a": 1.74}, "birefringence_at_long_wavelengths": 0.033, "birefringence_at_589_nm": 0.035, "abbe_number": 43, "onset_of_direct_absorption_at_1_per_μm_eV": 6.62, "onset_above_band_gap_eV": 0.28, "onset_of_direct_absorption_at_10_per_μm_eV": 6.95, "direct_absorption_at_589_nm_per_μm": 0, "efficiency_of_an_ideal_solar_cell_0.5_μm_thick_by_direct_absorption_percent": 0.0}, "structure": {"cell": {"a": 16.473, "b": 4.148, "c": 11.64, "beta": 121.57}, "sites": [["Ca", "4i", 0.1286, 0, 0.3671], ["Ca", "4i", 0.3762, 0, 0.1057], ["Br", "4i", 0.065, 0, 0.6936], ["Cl", "4i", 0.1971, 0, 0.0733], ["Cl", "4i", 0.3175, 0, 0.4525], ["Cl", "4i", 0.4345, 0, 0.8176]], "relaxed_in": "r²SCAN+rVV10", "starting_structure": "a calculated one from the Alexandria database"}, "ground_state": {"method": "r²SCAN+rVV10", "program": "dft", "energy_above_hull_meV_per_atom": 23, "magnetic_order": "none"}, "notes_on_the_results": {"notes": ["Every transition is moved up by 0.88 eV, which makes the least direct gap 6.46 eV, as in HSE06. The band gap in HSE06 is 6.34 eV, and without phonons nothing is absorbed between the two.", "The transition across r²SCAN+rVV10's least direct gap, at a point near k = (0.58, 0, 0.09), is weak: its Kane energy 2|p|²/m is 0.20 eV, as a mean over polarisations. The first transition at that point whose mean Kane energy is 1 eV or more lies 0.80 eV higher.", "Some polarisation reaches 1 per μm at 6.48 eV, and at 6.80 eV all of them do, a spread of 0.32 eV. The first polarisation lies at 21° from c and the last nearly perpendicular to the bc plane, 73° apart.", "Up to 13 eV, the mean ε₂, smoothed by 0.1 eV, has a peak of 5.1 at 9.2 eV.", "Spin–orbit coupling, which is left out, narrows the band gap by 0.06 eV, and may move the onsets by as much."]}, "run_times": {"this_property": ["HSE06 single point with band energies (12 atoms, 24 k-points, bands at 4 k-points): 22 s on 16 vCPUs (Intel Xeon).", "r²SCAN+rVV10 single point with independent-particle optics (12 atoms, 54 k-points, 134 bands, k·p interpolation between the k-points): 3.9 min on 4 vCPUs (Intel Xeon).", "r²SCAN+rVV10 single point with independent-particle optics (12 atoms, 54 k-points, 1 k-point for the optics, 58 empty bands): 84 s on 4 vCPUs (Intel Xeon).", "Together these used 27 vCPU-minutes."]}}